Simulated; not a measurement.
{"formula": "NaCuHfSeS2", "space_group": "Cmcm", "property": "relaxed structure and formation energy", "method": {"name": "r²SCAN", "program": "dft", "known_error": "On compounds other than oxides and halides in our tests, it missed measured formation enthalpies by 0.06 eV per atom and volumes by 1.6% on average. Its competing phases and elements may have used any of our builds. Put on one zero, their energies agreed within 0.13 meV per atom in nine of ten, but about one magnetic run in fifty ended in another state."}, "notes": ["A learned potential took the relaxation's first steps, and DFT finished it. No distortion of lower symmetry was looked for, except any that an order of spins or orbitals brings, so the crystal may be unstable against one.", "The values with spin–orbit coupling rest on a further run, with no atom moved. All the others leave it out.", "The hull is built from a list of measured and predicted phases of these elements, in the same method. Most of those were relaxed by a learned potential and then loosely by DFT, which in a few left the potential's cell as it was.", "In our tests the cohesive energies of 22 transition metals missed by 0.4 eV per atom on average, and a compound carries its elements' errors in proportion.", "Our list of phases has no other structure of this formula, so none was compared.", "r²SCAN puts Cu's and Ag's filled d levels too high, so such a compound's gap is typically 0.6 to 1.1 eV too narrow, and can close."], "values": {"formation_energy_eV_per_atom": -1.331, "energy_above_hull_meV_per_atom": 16, "cohesive_energy_eV_per_atom": 4.63, "band_gap_eV": 0.7, "gap_is_direct": true, "least_direct_gap_eV": 0.7, "density_g_per_cm3": 5.54, "volume_Å3_per_atom": 20.4, "magnetic_order": "none", "formation_energy_with_spin_orbit_eV_per_atom": -1.329, "band_gap_with_spin_orbit_eV": 0.69, "least_direct_gap_with_spin_orbit_eV": 0.69, "dimensions_of_bonding": 3, "is_polar": false, "nearest_neighbours_Å": {"Cu–S": 2.26, "Cu–Se": 2.42, "Hf–S": 2.56, "Na–Se": 3.0}, "neighbours": {"Na": "2 Se at 3.00 Å and 4 S at 3.01 Å [NaSe₂S₄ trigonal prism; 2 more S at 3.61 Å]", "Cu": "2 S at 2.26 Å, 2 Se at 2.42 Å and 4 Hf at 3.13 Å [CuS₂Se₂ tetrahedron, angles 100 to 112°]", "Hf": "4 S at 2.56 Å, 2 Se at 2.75 Å and 4 Cu at 3.13 Å [HfS₄Se₂ octahedron, angles 87 to 93°]", "Se": "2 Cu at 2.42 Å (100° apart), 2 Hf at 2.75 Å and 2 Na at 3.00 Å", "S": "1 Cu at 2.26 Å, 2 Hf at 2.56 Å and 2 Na at 3.01 Å"}, "shortest_distances_of_other_pairs_Å": {"Na–Cu": 3.29, "Na–Na": 3.71, "Cu–Cu": 3.71, "Hf–Hf": 3.71, "Na–Hf": 3.99}, "lowest_mixture_of_other_formulas": [{"formula": "NaCuHfS3", "space_group": "Pnma", "share_of_atoms": 0.667, "formation_energy_eV_per_atom": -1.405, "structure_is_by_analogy": true}, {"formula": "NaCuHfSe3", "space_group": "Pnma", "share_of_atoms": 0.333, "formation_energy_eV_per_atom": -1.23, "structure_is_from": "the Materials Project"}], "energy_above_that_mixture_meV_per_atom": 16}, "structure": {"cell": {"a": 3.708, "b": 13.262, "c": 9.959}, "sites": [["Na", "4c", 0, 0.2347, 0.25], ["Cu", "4c", 0, 0.5302, 0.25], ["Hf", "4a", 0, 0, 0], ["Se", "4c", 0, 0.9125, 0.25], ["S", "8f", 0, 0.3748, 0.5613]], "relaxed_in": "r²SCAN", "before_relaxation": {"source": "a calculated one from the Open Quantum Materials Database", "space_group": "Cmcm", "cell": {"a": 3.686, "b": 13.37, "c": 9.872}, "sites": [["Na", "4c", 0, 0.2328, 0.25], ["Cu", "4c", 0, 0.5324, 0.25], ["Hf", "4a", 0, 0, 0], ["Se", "4c", 0, 0.9122, 0.25], ["S", "8f", 0, 0.3735, 0.5585]]}}, "notes_on_the_results": {"notes": ["Through its 2 Se and 4 S, Na shares faces with 2 Na, edges with 3 Cu and 2 Hf, and corners with 2 Cu and 8 Hf. Through its 2 Se and 2 S, Cu shares edges with 3 Na and 4 Hf, and corners with 2 Na and 2 Cu (Cu–Se–Cu 100°). Through its 2 Se and 4 S, Hf shares edges with 2 Na, 4 Cu and 2 Hf, and corners with 8 Na and 2 Hf (Hf–Se–Hf 130°).", "The formation energy is relative to bcc Na, fcc Cu, hcp Hf, trigonal Se and orthorhombic S₈.", "No moments survive from a start with parallel spins.", "The band gap is direct, at the zone-boundary point k = (0, 1, 0). Here k is in the reciprocal axes of the conventional cell."]}, "run_times": {"relaxation_and_ground_state": ["The learned potential PET-MAD, first guess at the structure, which DFT may not use (12 atoms): 13 s on 4 vCPUs (Intel Xeon).", "r²SCAN single point, 4 runs (12 atoms): from 10 s (48 k-points, spin-polarised) to 37 s (160 k-points) on 4 vCPUs, summing to 72 s.", "r²SCAN relaxation (12 atoms, 96 k-points, 5 steps): 14 s on 16 vCPUs (Intel Xeon).", "r²SCAN single point with band energies (12 atoms, 120 k-points, bands at 118 k-points): 21 s on 16 vCPUs (Intel Xeon).", "r²SCAN single point with band energies (12 atoms, 120 k-points, bands at 14 k-points): 27 s on 4 vCPUs (Intel Xeon).", "r²SCAN+SOC single point with band energies (12 atoms, 81 k-points, bands at 11 k-points): 18 s on 16 vCPUs (Intel Xeon).", "Together these used 22 vCPU-minutes."]}}